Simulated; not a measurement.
{"formula": "CsAuCmTe3", "space_group": "Cmcm", "property": "electric field gradients and quadrupole couplings", "method": {"name": "r²SCAN+rVV10", "program": "dft", "known_error": "These runs use the DFT code's usual PAW data, as the ground state did."}, "notes": ["The gradients are for atoms at rest. Vzz is the tensor's principal value of largest size. A coupling is the size of eQVzz/h, for the isotope's tabulated quadrupole moment Q (Stone, IAEA, INDC(NDS)-0833, 2021). A site's number counts its element's sites in the structure's order.", "Spin–orbit coupling is left out, which can move the gradients at and beside Au, Cm and Te. In our tests it moved some heavy elements' by next to nothing, and Bi's in Bi₂Se₃ by over half.", "The gradients are those of the magnetic state, whose order, uneven filling of the orbitals or slight distortion can give a site a gradient or an asymmetry that the structure's symmetry forbids. Where it makes a site's atoms differ, the largest is given. An NQR line leaves out the hyperfine field of that order, which would split it.", "The remaining notes are on the crystal's structure and ground state.", "Nearly all the compounds of Cm from which the hull is built are copies of like elements' compounds, so a missing competing phase is likelier than usual.", "A non-collinear magnetic order, of which none was calculated, may be lower."], "caution": "Some of these results are doubtful; see the notes after them.", "structure": {"cell": {"a": 4.289, "b": 17.337, "c": 11.395}, "sites": [["Cs", "4c", 0, 0.2507, 0.25], ["Au", "4c", 0, 0.5358, 0.25], ["Cm", "4a", 0, 0, 0], ["Te", "4c", 0, 0.9329, 0.25], ["Te", "8f", 0, 0.3743, 0.552]], "relaxed_in": "r²SCAN+rVV10", "starting_structure": "a guess, made by putting other elements into another crystal's structure, with its cell estimated from like compounds, by learned potentials and a fit to DFT's volumes"}, "values": {"sites": {"Cs": {"Vzz_1e21_V_per_m2": 4.5, "asymmetry": 0.41, "isotope": "133Cs", "quadrupole_coupling_size_MHz": 0.373, "highest_NQR_line_MHz": 0.079}, "Au": {"Vzz_1e21_V_per_m2": -8.78, "asymmetry": 0.59, "Vzz_axis": "along c", "isotope": "197Au", "quadrupole_coupling_size_MHz": 116, "highest_NQR_line_MHz": 61.3}, "Cm": {"Vzz_1e21_V_per_m2": null}, "Te1": {"Vzz_1e21_V_per_m2": 32.4, "asymmetry": 0.17}, "Te2": {"Vzz_1e21_V_per_m2": 26.8, "asymmetry": 0.47}}}, "ground_state": {"method": "r²SCAN+rVV10", "program": "dft", "energy_above_hull_meV_per_atom": 42, "magnetic_order": "antiferromagnetic"}, "notes_on_the_results": {"notes": ["In 10²¹ V/m², Vzz comes out as −12.8 (asymmetry 0.68) at Cm. That isn't given as a value, since the f shell may be partly filled, and this calculation can't be relied on for which of its orbitals are filled.", "By Löwdin's projections in the DFT code, Au's d orbitals hold 9.68 electrons, and dxy + dx²−y² − (dxz + dyz)/2 − dz² is 0.00, with z along the axis of Vzz. These counts move charge from anions to cations, so they compare only between sites with like neighbours, and to about 0.03 electron. A positive imbalance makes Vzz more positive, but uneven p orbitals, which aren't counted, often outweigh it.", "The gradient at Au is less sure than the known error says. Those of linear gold(I) were 11 to 38% too small, and those of square-planar gold(III) up to 1.9 mm/s off, most of all where the measured one is near zero.", "At Cs, Te1 and Te2, a coarser mesh of k-points may change the gradient by up to a quarter, or by 0.04 × 10²¹ V/m² where it is small.", "The remaining notes are on the crystal's structure and ground state.", "r²SCAN+rVV10 can choose the wrong magnetic order in a metal."]}, "run_times": {"this_property": ["r²SCAN+rVV10 single point with electric field gradients (24 atoms, 224 k-points, spin-polarised): 5.0 min on 16 vCPUs (Intel Xeon).", "r²SCAN+rVV10 single point with electric field gradients on a coarser k-mesh as a check (24 atoms, 120 k-points, spin-polarised): 3.0 min on 16 vCPUs (Intel Xeon).", "r²SCAN+rVV10 single point (24 atoms, 160 k-points, spin-polarised): 6.1 min on 16 vCPUs (Intel Xeon).", "Together these used 3.8 vCPU-hours."]}}